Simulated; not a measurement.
{"formula": "La2O2S", "space_group": "P-3m1", "property": "relaxed structure and ground state", "method": {"name": "r²SCAN+D3", "program": "dft", "in_general": "The crystal is relaxed with density functional theory in a plane-wave PAW code, using r²SCAN+D3, with spin. That is r²SCAN, a meta-GGA functional, with the D3(BJ) correction for dispersion forces. DFT starts from a learned potential's guess (PET-MAD or PET-OMat) where that lies near the starting structure, and from the starting structure too where the guess goes far. A few collinear magnetic orders are tried wherever a moment survives, and the relaxation keeps the starting symmetry unless such an order lowers it. All this is at 0 K, for perfectly ordered crystals, without zero-point energy, spin–orbit coupling or a Hubbard U. D3 adds an attraction between pairs of atoms, whose strength goes by their elements and their numbers of neighbours. It is used with Becke–Johnson damping and without its three-body term. D4 has one, but its pair terms differ too, since they depend on charges and have other fitted numbers. In the binding between layers, chains or molecules, that difference outweighed the triples in about half of 38 crystals that we compared. For some elements the pairs' strength can change abruptly with the number of neighbours, which put steps of up to 75 meV per atom in the energies of their measured crystals as we scaled the cells. Such steps turned up with Cr, Mn, Fe, Co, Ni, Ge, Mo, Tc, Ru, Pd, In, Sn, W, Re, Tl and Pb, though seldom with some of them."}, "values": {"volume_Å3_per_atom": 19.65, "density_g_per_cm3": 5.78, "formation_energy_eV_per_atom": -3.497, "band_gap_eV": 3.41, "least_direct_gap_eV": 3.6, "magnetic_order": "none"}, "structure": {"cell": {"a": 4.045, "c": 6.935}, "sites": [["La", "2d", "1/3", "2/3", 0.2801], ["O", "2d", "1/3", "2/3", 0.6281], ["S", "1a", 0, 0, 0]], "relaxed_in": "r²SCAN+D3", "starting_structure": "a measured one from the Crystallography Open Database", "before_relaxation": {"space_group": "P-3m1", "cell": {"a": 4.049, "c": 6.939}, "sites": [["La", "2d", "1/3", "2/3", 0.2793], ["O", "2d", "1/3", "2/3", 0.6287], ["S", "1a", 0, 0, 0]]}}, "measured": ["Measured at an unlisted temperature: a = 4.049 Å and c = 6.939 Å (Morosin, Acta Crystallographica B 29, 2647, 1973; COD 2106402). The relaxed volume is 0.3% smaller. In the measured cell, the relaxed fractional coordinates put every atom within 0.01 Å of its measured place."], "notes_on_the_results": {"notes": ["Relaxed La₂O₂S: space group P-3m1, 5 atoms in the primitive cell, 19.65 Å³ per atom, 5.78 g/cm³", "Neighbours: La has 4 O (1 at 2.41 and 3 at 2.42 Å) and 3 S at 3.04 Å. O has 4 La (1 at 2.41 and 3 at 2.42 Å). S has 6 La at 3.04 Å. The shortest La–La distance is 3.84 Å.", "Formation energy: −3.497 eV per atom, from double hcp La (space group P6_3/mmc), O₂ molecules and orthorhombic S₈ (space group Fddd).", "Magnetism: no moments survive from a start with parallel spins.", "Band gap (r²SCAN+D3): 3.41 eV, indirect, from A to K. The least direct gap is 3.60 eV, at Γ."]}, "run_times": {"this_calculation": ["r²SCAN+D3 single point, 2 runs (5 atoms): 4 s (144 k-points, spin-polarised) and 4 s (450 k-points) on 4 vCPUs (Intel Xeon).", "r²SCAN+D3 relaxation (5 atoms, 144 k-points, 5 steps): 5 s on 4 vCPUs (Intel Xeon).", "r²SCAN+D3 single point with band energies, 3 runs (5 atoms, 144 k-points): from 4 s (bands at 9 k-points) to 6 s (bands at 13 k-points) on 4 vCPUs, summing to 16 s.", "s-dftd3, D3 dispersion energies at several volumes (5 atoms): 1 s on 4 vCPUs (AMD EPYC).", "Together these used 2.0 vCPU-minutes."]}}